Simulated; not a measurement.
{"formula": "RbHg2PaBr6", "space_group": "P2_1/c", "property": "electric field gradients and quadrupole couplings", "method": {"name": "r²SCAN+rVV10", "program": "dft", "known_error": "These runs use's own PAW data, which differ from the ground state's."}, "notes": ["The gradients are for atoms at rest. Vzz is the tensor's principal value of largest size. A coupling is the size of eQVzz/h, for the isotope's tabulated quadrupole moment Q (Stone, IAEA, INDC(NDS)-0833, 2021). A site's number counts its element's sites in the structure's order.", "Spin–orbit coupling is left out, which can move the gradients at and beside Hg and Pa. In our tests it moved some heavy elements' by next to nothing, and Bi's in Bi₂Se₃ by over half.", "We haven't compared a gradient at Hg with measurement, so the known error doesn't cover it.", "The remaining notes are on the crystal's structure and ground state.", "Few compounds of Pa have been made, so a missing competing phase is likelier than usual.", "Where empty 5f levels set the gap, that in r²SCAN+rVV10 can be far narrower than a hybrid functional's, and we haven't tested it against measurement.", "With spin–orbit coupling a gap in r²SCAN+rVV10 is usually too narrow, so it needn't be nearer the real one than the gap without."], "caution": "The crystal's structure or ground state is in some doubt; see the notes after the results.", "structure": {"cell": {"a": 7.673, "b": 8.75, "c": 12.237, "beta": 113.25}, "sites": [["Rb", "2a", 0, 0, 0], ["Hg", "4e", 0.1459, 0.0953, 0.7568], ["Pa", "2d", 0.5, 0, 0.5], ["Br", "4e", 0.1718, 0.1334, 0.4823], ["Br", "4e", 0.3343, 0.7209, 0.4571], ["Br", "4e", 0.4107, 0.0403, 0.2638]], "relaxed_in": "r²SCAN+rVV10", "starting_structure": "a calculated one from the Alexandria database"}, "values": {"sites": {"Rb": {"Vzz_1e21_V_per_m2": -0.77, "asymmetry": 0.24, "isotope": "87Rb", "quadrupole_coupling_size_MHz": 2.5, "highest_NQR_line_MHz": 1.26}, "Hg": {"Vzz_1e21_V_per_m2": -2.45, "asymmetry": 0.7, "Vzz_axis": "at 53° to its shortest bond (to Br)", "isotope": "201Hg", "quadrupole_coupling_size_MHz": 23.0, "highest_NQR_line_MHz": 12.4}, "Pa": {"Vzz_1e21_V_per_m2": 5.17, "asymmetry": 0.4}, "Br1": {"Vzz_1e21_V_per_m2": 8.55, "asymmetry": 0.25, "isotope": "79Br", "quadrupole_coupling_size_MHz": 63.9, "highest_NQR_line_MHz": 32.3}, "Br2": {"Vzz_1e21_V_per_m2": 10.0, "asymmetry": 0.13, "isotope": "79Br", "quadrupole_coupling_size_MHz": 74.7, "highest_NQR_line_MHz": 37.5}, "Br3": {"Vzz_1e21_V_per_m2": 9.02, "asymmetry": 0.33, "isotope": "79Br", "quadrupole_coupling_size_MHz": 67.3, "highest_NQR_line_MHz": 34.3}}}, "ground_state": {"method": "r²SCAN+rVV10", "program": "dft", "energy_above_hull_meV_per_atom": 91, "magnetic_order": "none"}, "notes_on_the_results": {"notes": ["The remaining notes are on the crystal's structure and ground state.", "The crystal's relaxation moved far from the starting structure."]}, "run_times": {"this_property": ["r²SCAN+rVV10 single point with electric field gradients (20 atoms, 60 k-points): 38 s on 4 vCPUs (Intel Xeon)."]}}